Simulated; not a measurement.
{"formula": "C17H12Cl4N2O4", "space_group": "P-1", "property": "relaxed structure and formation energy", "method": {"name": "r²SCAN+rVV10", "program": "dft", "known_error": "On molecular and organic crystals with hydrogen in our tests, none with a Hubbard U, it put 14 formation energies 0.1 eV per atom below their measured enthalpies, and made volumes 5% too small, on average. Its competing phases and elements may have used any of our builds. Put on one zero, their energies agreed within 0.13 meV per atom in nine of ten, but about one magnetic run in fifty ended in another state."}, "notes": ["The hull is built from a list of measured and predicted phases of these elements, in the same method. Most of those were relaxed by a learned potential and then loosely by DFT, which in a few left the potential's cell as it was.", "The formation energy leaves out zero-point energy, which matters with so much hydrogen, and in our tests those of compounds rich in N–H bonds lay 0.06 to 0.19 eV per atom below their measured enthalpies.", "The cohesive energy is relative to free atoms, and not to free molecules.", "An organic compound can lie far above the hull and still keep, since its bonds change only over high barriers.", "The groups are judged by their atoms' distances, and leave out bonds to metals.", "A label such as C1 counts that element's sites, in the structure's order.", "The formation energy is relative to graphite, H₂ molecules, O₂ molecules, N₂ molecules and Cl₂ molecules.", "Our list of phases has no other structure of this formula, so none was compared.", "In a crystal of molecules, the gap in r²SCAN+rVV10 was typically 35 to 45% narrower than by G₀W₀ in our tests."], "values": {"formation_energy_eV_per_atom": -0.249, "energy_above_hull_meV_per_atom": 285, "cohesive_energy_eV_per_atom": 5.0, "band_gap_eV": 3.85, "gap_is_direct": true, "least_direct_gap_eV": 3.85, "density_g_per_cm3": 1.67, "volume_Å3_per_atom": 11.51, "magnetic_order": "none", "covalent_groups_of_non_metals_per_formula_unit": {"C7H4Cl2O2": 1, "C3H5N2": 1, "C7H3Cl2O2": 1}, "dimensions_of_bonding": 0, "is_polar": false, "nearest_neighbours_Å": {"H–O": 1.02, "H–N": 1.04, "C–H": 1.08, "C–O": 1.22, "C–C": 1.39, "C–Cl": 1.73}, "neighbours": {"C1, C3, C13 and C16": "2 C at 1.39 Å (122° apart) and 1 Cl at 1.73 to 1.74 Å", "C2, C6, C7, C9, C12, C14 and C17": "1 H at 1.08 Å and 2 C at 1.39 Å (C–C–C 106 to 121°)", "C4 and C15": "3 C at 1.39 to 1.51 Å", "C5 and C11": "1 H at 1.08 Å, 1 N at 1.34 Å and 1 C at 1.39 Å (N–C–C 108°)", "C8 and C10": "2 O at 1.22 to 1.31 Å (123 to 126° apart) and 1 C at 1.50 to 1.51 Å", "H1": "1 N at 1.05 Å, facing 1 O at 1.65 Å (N–H···O 158°)", "H2, H3, H5, H6, H7, H8, H9, H10 and H11": "1 C at 1.08 Å", "H4": "1 N at 1.04 Å, facing 1 O at 1.75 Å (N–H···O 167°)", "H12": "1 O at 1.02 Å, facing 1 O at 1.52 Å (O–H···O 178°)", "O1, O2 and O3": "1 C at 1.22 to 1.27 Å", "O4": "1 H at 1.02 Å and 1 C at 1.31 Å", "N1 and N2": "1 H at 1.04 to 1.05 Å, 1 C at 1.34 Å and 1 N at 1.34 Å (C–N–N 109 to 110°)", "Cl1, Cl2, Cl3 and Cl4": "1 C at 1.73 to 1.74 Å"}, "lowest_mixture_of_other_formulas": [{"formula": "C", "share_of_atoms": 0.397}, {"formula": "NH4Cl", "space_group": "P-43m", "share_of_atoms": 0.256, "formation_energy_eV_per_atom": -0.706, "structure_is_from": "the Materials Project"}, {"formula": "(H3O)Cl", "space_group": "R3m", "share_of_atoms": 0.128, "formation_energy_eV_per_atom": -0.969, "structure_is_from": "the Materials Project"}, {"formula": "CO2", "space_group": "Pa-3", "share_of_atoms": 0.115, "formation_energy_eV_per_atom": -1.384, "structure_is_from": "the Materials Project"}, {"formula": "NH4(HCl)3Cl", "space_group": "R3c", "share_of_atoms": 0.103, "formation_energy_eV_per_atom": -0.674, "structure_is_by_analogy": true}], "energy_above_that_mixture_meV_per_atom": 285}, "structure": {"cell": {"a": 7.668, "b": 9.573, "c": 13.728, "alpha": 72.8, "beta": 88.54, "gamma": 69.38}, "sites": [["C", "2i", 0.0306, 0.4197, 0.399], ["C", "2i", 0.0369, 0.1568, 0.555], ["C", "2i", 0.1214, 0.7529, 0.5124], ["C", "2i", 0.1289, 0.6193, 0.5913], ["C", "2i", 0.1474, 0.5846, 0.949], ["C", "2i", 0.1898, 0.3332, 0.4662], ["C", "2i", 0.1918, 0.2016, 0.5442], ["C", "2i", 0.2801, 0.9044, 0.1728], ["C", "2i", 0.2878, 0.4837, 0.026], ["C", "2i", 0.2991, 0.5244, 0.6654], ["C", "2i", 0.2989, 0.5703, 0.0894], ["C", "2i", 0.2897, 0.9838, 0.8265], ["C", "2i", 0.3524, 0.1029, 0.2364], ["C", "2i", 0.3497, 0.8688, 0.7779], ["C", "2i", 0.4077, 0.9858, 0.1891], ["C", "2i", 0.4115, 0.0549, 0.8422], ["C", "2i", 0.4711, 0.1754, 0.2542], ["H", "2i", 0.0262, 0.1692, 0.071], ["H", "2i", 0.0368, 0.0547, 0.6157], ["H", "2i", 0.0949, 0.5677, 0.8829], ["H", "2i", 0.1429, 0.8129, 0.0751], ["H", "2i", 0.1499, 0.0189, 0.8514], ["H", "2i", 0.2583, 0.8108, 0.7647], ["H", "2i", 0.3089, 0.37, 0.4579], ["H", "2i", 0.3148, 0.1339, 0.5978], ["H", "2i", 0.3733, 0.3637, 0.0346], ["H", "2i", 0.3906, 0.541, 0.1567], ["H", "2i", 0.4243, 0.2649, 0.2921], ["H", "2i", 0.5138, 0.3314, 0.6979], ["O", "2i", 0.1465, 0.9789, 0.1031], ["O", "2i", 0.3144, 0.766, 0.2261], ["O", "2i", 0.3341, 0.5664, 0.7359], ["O", "2i", 0.4006, 0.396, 0.6451], ["N", "2i", 0.0783, 0.723, 0.9669], ["N", "2i", 0.17, 0.714, 0.0517], ["Cl", "2i", 0.0355, 0.5762, 0.2972], ["Cl", "2i", 0.1264, 0.161, 0.2736], ["Cl", "2i", 0.3165, 0.8069, 0.4981], ["Cl", "2i", 0.3392, 0.1956, 0.9054]], "relaxed_in": "r²SCAN+rVV10", "before_relaxation": {"source": "a measured one from the Crystallography Open Database", "space_group": "P-1", "cell": {"a": 7.711, "b": 9.625, "c": 14.275, "alpha": 73.36, "beta": 89.35, "gamma": 68.78}, "sites": [["C", "2i", 0.0339, 0.4206, 0.3965], ["C", "2i", 0.0406, 0.1713, 0.5516], ["C", "2i", 0.1156, 0.7449, 0.5152], ["C", "2i", 0.1235, 0.6176, 0.5948], ["C", "2i", 0.1497, 0.5874, 0.9495], ["C", "2i", 0.1909, 0.3393, 0.4636], ["C", "2i", 0.1936, 0.2153, 0.5414], ["C", "2i", 0.2762, 0.9025, 0.1716], ["C", "2i", 0.2853, 0.4836, 0.0259], ["C", "2i", 0.2939, 0.5267, 0.6683], ["C", "2i", 0.2939, 0.5669, 0.0891], ["C", "2i", 0.2996, 0.9835, 0.8251], ["C", "2i", 0.3462, 0.0975, 0.2377], ["C", "2i", 0.3613, 0.8715, 0.7746], ["C", "2i", 0.4005, 0.9837, 0.1888], ["C", "2i", 0.4187, 0.0537, 0.8415], ["C", "2i", 0.4626, 0.1692, 0.257], ["H", "2i", 0.015, 0.182, 0.064], ["H", "2i", 0.0435, 0.0837, 0.6044], ["H", "2i", 0.1124, 0.5648, 0.8942], ["H", "2i", 0.152, 0.787, 0.077], ["H", "2i", 0.1787, 0.0103, 0.8473], ["H", "2i", 0.2803, 0.8229, 0.762], ["H", "2i", 0.2963, 0.369, 0.4559], ["H", "2i", 0.3006, 0.1596, 0.5883], ["H", "2i", 0.3577, 0.3768, 0.0333], ["H", "2i", 0.3751, 0.5279, 0.1481], ["H", "2i", 0.422, 0.2448, 0.2913], ["H", "2i", 0.492, 0.338, 0.691], ["O", "2i", 0.1423, 0.977, 0.1039], ["O", "2i", 0.3131, 0.7649, 0.2219], ["O", "2i", 0.324, 0.5699, 0.7361], ["O", "2i", 0.4022, 0.3999, 0.6488], ["N", "2i", 0.081, 0.725, 0.9677], ["N", "2i", 0.1681, 0.7112, 0.0526], ["Cl", "2i", 0.0368, 0.5723, 0.2955], ["Cl", "2i", 0.1218, 0.1512, 0.2751], ["Cl", "2i", 0.3086, 0.7991, 0.5018], ["Cl", "2i", 0.3445, 0.1898, 0.906]]}}, "measured": ["Measured at 120 K: a = 7.711 Å, b = 9.625 Å, c = 14.275 Å, α = 73.36°, β = 89.35° and γ = 68.78° (Crystal Growth & Design, 2012; COD 4507113). The relaxed volume is 4.7% smaller. In the measured cell, the relaxed fractional coordinates put every atom but H within 0.15 Å of its measured place, and every H within 0.31 Å. A measured place of H is often rough, above all where it was found with X-rays, which hardly see H and put it too near the atom that it is bonded to."], "notes_on_the_results": {"notes": ["DFT reaches this structure both by itself and after a learned potential has taken the relaxation's first steps. No distortion of lower symmetry was looked for, except any that an order of spins or orbitals brings, so the crystal may be unstable against one.", "The strongest bonds, judged by their lengths, form separate C₇H₄O₂Cl₂, C₇H₃O₂Cl₂ and C₃H₅N₂ groups, and the shortest contact between those is H–O at 1.52 Å. Between atoms other than H it is O–O at 2.55 Å.", "No moments survive from a start with parallel spins.", "The band gap is direct, at the zone-boundary point k = (0.5, 0.5, 0.5). The conduction bands are as low at a point near k = (0.24, 0.53, 0.22), to within 0.01 eV. Here k is in the reciprocal axes of the conventional cell."]}, "run_times": {"relaxation_and_ground_state": ["The learned potential PET-MAD, first guess at the structure, which DFT may not use (78 atoms): 68 s on 4 vCPUs (AMD EPYC).", "r²SCAN+rVV10 single point, 2 runs (78 atoms, 12 k-points, spin-polarised): 28 to 32 s each on 16 vCPUs (Intel Xeon).", "r²SCAN+rVV10 relaxation, 5 runs (78 atoms): from 30 s (8 k-points, 11 steps) to 44 s (12 k-points, 12 steps) on 16 vCPUs (Intel Xeon), summing to 3.1 min.", "r²SCAN+rVV10 single point with band energies, 2 runs (78 atoms, 18 k-points): 69 s (bands at 68 k-points) and 75 s (bands at 66 k-points) on 16 vCPUs (Intel Xeon).", "Together these used 1.8 vCPU-hours."]}}